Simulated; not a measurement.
{"formula": "AcFePH", "space_group": "P4/nmm", "property": "electric field gradients and quadrupole couplings", "method": {"name": "r²SCAN", "program": "dft", "known_error": "In our tests on 74 crystals, none a known magnet or with a U, 83 quadrupole couplings lay typically 10% from the measured ones, but small ones can be far off, and in four salts with nearly degenerate d orbitals Fe's Mössbauer splittings were mostly 1.6 to 3 times too large."}, "notes": ["The gradients are for atoms at rest. Vzz is the tensor's principal value of largest size. A coupling is the size of eQVzz/h, for the isotope's tabulated quadrupole moment Q (Stone, IAEA, INDC(NDS)-0833, 2021).", "We haven't compared a gradient at Ac with measurement, so the known error doesn't cover it.", "The gradients are those of the magnetic state, whose order, uneven filling of the orbitals or slight distortion can give a site a gradient or an asymmetry that the structure's symmetry forbids. Where it makes a site's atoms differ, the largest is given. An NQR line leaves out the hyperfine field of that order, which would split it.", "Our tests had no ²H.", "The values leave out spin–orbit coupling.", "The remaining notes are on the crystal's structure and ground state.", "In square sheets of Fe in tetrahedra, r²SCAN gives moments that are too large, and often a gap. Real crystals with such sheets are mostly metals, with smaller moments or, as in FeSe and LiFeAs, no magnetic order.", "r²SCAN can give a metal moments that are too large, or that the real one lacks, and can choose the wrong order.", "r²SCAN puts the magnetic metals Cr, Fe and Co too low in energy beside many of their compounds, so this crystal's energy above the hull may be too high."], "caution": "Some of these results are doubtful; see the notes after them.", "structure": {"origin_choice": 2, "cell": {"a": 3.936, "c": 8.998}, "sites": [["Ac", "2c", 0.25, 0.25, 0.3166], ["Fe", "2a", 0.75, 0.25, 0], ["P", "2c", 0.25, 0.25, 0.8415], ["H", "2b", 0.75, 0.25, 0.5]], "relaxed_in": "r²SCAN", "starting_structure": "a calculated one from the Alexandria database"}, "values": {"sites": {"Ac": {"Vzz_1e21_V_per_m2": -6.79, "asymmetry": 0.0}, "Fe": {"Vzz_1e21_V_per_m2": -1.76, "asymmetry": 0.0}, "P": {"Vzz_1e21_V_per_m2": 0.94, "asymmetry": 0.0}, "H": {"Vzz_1e21_V_per_m2": 0.07, "asymmetry": 0.0, "Vzz_axis": "along c", "isotope": "2H", "quadrupole_coupling_size_MHz": 0.0051, "highest_NQR_line_MHz": 0.0038}}}, "ground_state": {"method": "r²SCAN", "program": "dft", "energy_above_hull_meV_per_atom": 43, "magnetic_order": "ferromagnetic", "kind_of_order_is_decided_in_this_method": false}, "notes_on_the_results": {"notes": ["At Ac, Fe and P, a coarser mesh of k-points may change the gradient by up to a quarter, or by 0.04 × 10²¹ V/m² where it is small.", "The remaining notes are on the crystal's structure and ground state.", "The magnetic order is undecided, since the lowest states are too close to rank with confidence."]}, "run_times": {"this_property": ["r²SCAN single point with electric field gradients, 2 runs (8 atoms, spin-polarised): 46 s (1,280 k-points) and 75 s (2,700 k-points) on 16 vCPUs (Intel Xeon)."]}}